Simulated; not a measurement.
{"formula": "PdPtF5", "space_group": "C2/c", "property": "plasma frequency and Fermi velocity", "method": {"name": "r²SCAN", "program": "The DFT code and BoltzTraP2 26.3.1", "known_error": "In our tests on 28 metals, its plasma frequencies missed the measured ones by 13% in the median and were mostly too high, most of all in the magnets Fe and FeSn, at 1.7 and 2.6 times the measured."}, "notes": ["BoltzTraP2 interpolated the bands from 2712 irreducible k-points. The sums over the Fermi surface are at 300 K, without spin–orbit coupling. The plasma frequency is Drude's, unscreened. All electrons are taken to have one mean free path λ, which isn't calculated. Correlations that make electrons heavier are left out.", "These are the figures of the magnetic order that is given, and can change much with that order.", "The remaining notes are on the crystal's structure and ground state.", "A non-collinear magnetic order, of which none was calculated, may be lower.", "Without a U, r²SCAN can turn an insulating oxide or halide with moments into a metal.", "r²SCAN can give a metal moments that are too large, or that the real one lacks, and can choose the wrong order."], "caution": "Some of these results are doubtful; see the notes after them.", "values": {"plasma_frequency_eV": 2.33, "rms_fermi_velocity_1e5_m_per_s": 5.35, "resistivity_times_mean_free_path_1e-16_ohm_m2": 50.3, "lowest_plasma_frequency_eV": 0.14, "highest_plasma_frequency_eV": 3.53, "resistivity_times_mean_free_path_along_best_axis_1e-16_ohm_m2": 23.0, "resistivity_times_mean_free_path_along_worst_axis_1e-16_ohm_m2": null}, "structure": {"cell": {"a": 7.783, "b": 11.347, "c": 5.342, "beta": 109.68}, "sites": [["Pd", "4c", 0.25, 0.25, 0], ["Pt", "4e", 0, 0.0238, 0.25], ["F", "4e", 0, 0.7034, 0.25], ["F", "8f", 0.1803, 0.1486, 0.3019], ["F", "8f", 0.2052, 0.0871, 0.8084]], "relaxed_in": "r²SCAN", "starting_structure": "a calculated one from the Alexandria database"}, "ground_state": {"method": "r²SCAN", "program": "dft", "energy_above_hull_meV_per_atom": 107, "magnetic_order": "antiferromagnetic"}, "notes_on_the_results": {"notes": ["The plasma frequency is 3.53 eV at 4° from the normal to the ab plane, 1.95 at 4° from a and 0.14 along b, with a root mean square of 2.33. On their own k-mesh, these sums have 0.11 states per eV and atom at the Fermi level.", "The resistivity times λ is 23.0 × 10⁻¹⁶ Ω m² at 2° from the normal to the ab plane, 62.4 at 2° from a and 13000 along b, with a harmonic mean of 50.3. A product of over 999 isn't given as a value, since it is only rough, and the k-mesh's noise can make it far too low.", "A plasma frequency under 0.2 eV may be mostly the k-mesh's noise."]}, "run_times": {"this_property": ["r²SCAN single point with band energies, 19 runs (28 atoms, 288 k-points, spin-polarised): from 95 s (bands at 62 k-points) to 3.1 min (bands at 339 k-points) on 16 vCPUs (AMD EPYC), summing to 48 min.", "BoltzTraP2, band interpolation and Boltzmann transport, 5 runs (28 atoms, 8 bands): from 3 s (62 irreducible k-points) to 43 s (2,712 irreducible k-points) on 4 vCPUs, summing to 60 s.", "Together these used 13 vCPU-hours."]}}